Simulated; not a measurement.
{"formula": "CaCoP4O12", "space_group": "C2/c", "property": "band gap and magnetic moments under pressure", "method": {"name": "r²SCAN+U (U = 2.3 eV on Co), from cells of slightly less and more volume with the shape and atoms relaxed, at 0 K", "program": "dft", "known_error": "In our tests of r²SCAN on nine mostly stiff crystals without moments, the gap's dE/d ln V was on average 1.0 eV from the measured one and its dE/dP 7 meV per GPa, though a soft crystal's error per GPa can be many times that, and those tests say nothing of a magnet's slopes."}, "notes": ["The remaining notes are on the crystal's structure and ground state.", "In our tests on oxides, the gap in r²SCAN with a U missed measured ones by 0.5 eV on average, and was about as often too wide as too narrow.", "r²SCAN+U can choose the wrong magnetic order, or give one to a crystal that really has none."], "structure": {"cell": {"a": 12.231, "b": 8.715, "c": 9.918, "beta": 118.65}, "sites": [["Ca", "4e", 0, 0.5499, 0.25], ["Co", "4c", 0.25, 0.25, 0], ["P", "8f", 0.0029, 0.2206, 0.471], ["P", "8f", 0.1916, 0.0025, 0.6965], ["O", "8f", 0.0392, 0.3607, 0.4199], ["O", "8f", 0.0558, 0.2376, 0.9264], ["O", "8f", 0.0868, 0.1191, 0.1761], ["O", "8f", 0.1228, 0.1128, 0.5512], ["O", "8f", 0.2111, 0.4193, 0.8274], ["O", "8f", 0.233, 0.0855, 0.8424]], "relaxed_in": "r²SCAN+U (U = 2.3 eV on Co)", "starting_structure": "a calculated one from the Materials Project"}, "values": {"gap_slope_with_pressure_meV_per_GPa": -28.9, "gap_slope_with_log_volume_eV": 1.47, "least_direct_gap_slope_with_log_volume_eV": 1.49, "log_moment_slope_with_log_volume": 0.0, "hydrostatic_bulk_modulus_GPa": 50.9}, "ground_state": {"method": "r²SCAN+U", "program": "dft", "energy_above_hull_meV_per_atom": 0, "band_gap_eV": 3.85, "magnetic_order": "antiferromagnetic"}, "notes_on_the_results": {"notes": ["With 2% less and more volume (steps of 0.02 in ln V), and the shape and atoms relaxed, in the same magnetic order, the pressure changes by +1.05 and −0.99 GPa, which is a bulk modulus of 50.9 GPa. Each 1% of volume changes a by 0.37%, b by 0.09% and c by 0.48%, and the angles too.", "The r²SCAN+U gap changes by −31 meV when squeezed and by +28 meV when stretched, so dE/d ln V is 1.47 eV and dE/dP is −28.9 meV per GPa.", "The least direct gap changes by −31 meV when squeezed and by +29 meV when stretched, so its dE/d ln V is 1.49 eV and its dE/dP is −29.3 meV per GPa.", "The integral of the spin density's size, which is 0.17 μB per atom, changes by −0.01% when squeezed and by 0.00% when stretched, so d ln m/d ln V is 0.00."]}, "run_times": {"this_property": ["r²SCAN+U relaxation in a fixed cell, 9 runs (36 atoms, 84 k-points, spin-polarised): from 97 s (4 steps) to 4.0 min (7 steps) on 16 vCPUs (AMD EPYC), summing to 26 min.", "r²SCAN+U single point with band energies, 3 runs (36 atoms, 84 k-points, spin-polarised): from 69 s (bands at 80 k-points) to 2.4 min (bands at 82 k-points) on 16 vCPUs, summing to 4.8 min.", "Together these used 8.2 vCPU-hours."]}}